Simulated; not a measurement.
{"formula": "Ca2MnO4", "space_group": "I4_1/acd", "property": "barrier to an ion's migration", "of": {"ion": "Ca", "charge": 2, "mechanism": "interstitial", "path": "the easiest"}, "method": {"name": "r²SCAN+U (U = 1.7 eV on Mn) in a supercell, on paths from nudged elastic bands in the learned potential PET-OMat", "program": "The DFT code, with UPET 0.3.1 and ASE 3.30 for the paths", "known_error": "For insulators' own interstitials we have compared only four barriers with measurements, and plain r²SCAN was 0.2 to 0.4 eV too low for F in three fluorites, and 0.06 for Ag in AgBr; none of those tests was on a magnet."}, "notes": ["The barrier is the least energy, above the lowest form of one isolated interstitial, at which the hops that were found join into an endless path. The energy to make the interstitial, its binding to other defects, and zero-point motion are left out.", "The supercell has 112 atoms and repeats every 10.3 Å, with the crystal's lattice held. The interstitial is made by adding Ca²⁺, against a uniform background charge, so no polaron goes with it.", "The potential's own figures, the hops' lengths and the size corrections come from structures that the learned potential PET-OMat relaxed and DFT didn't. The potential was trained on PBE, and has no notion of charge.", "Each energy has its own size correction, for the strain between the defect and its periodic copies, which the potential finds in a cell of 224 atoms.", "The search follows a limited number of forms and hops, and can miss a lower path.", "Fixed settings of the search for hops, unless a run says otherwise: BFGS relaxes the defect's forms to 0.015 eV/Å or for 150 steps, whichever comes first. Each hop is first relaxed halfway along, in up to 5 of the roomiest ways past the atoms in between. Only hops that may bear on a barrier, and a few more, get a band, by one of those ways. Another way gets one only if its middle lies below that band's top, so a lower way can be missed. A band starts with 5 to 9 images between its ends, and has springs of 1 eV/Å² and the improved tangent. FIRE moves it to 0.3 eV/Å or for 25 steps, and then, with its top image climbing and looser limits for the others, to 0.04 eV/Å or for 80 steps. A band that passes a resting place is split there. A top image that hasn't settled is then moved on its own, by BFGS. A hop is given up if its ends relax to other places, if over 0.12 eV/Å is left on its top image, or if an atom jumps over 2.2 Å between images. In a larger cell BFGS relaxes each form and saddle to 0.01 eV/Å or for 110 steps, with a saddle kept from moving along its unstable mode, or along its band if none is found. It counts as lost there if its fastest atom's distance to one of its 4 nearest neighbours changes by over 0.3 Å. Any band still running 120 minutes into the search is stopped, and so is any relaxation at 180 minutes.", "Fixed settings of the denser bands in PET-OMat: up to 12 hops that still have no saddle, and may decide the easiest path or the barrier that was asked for, get such bands from two starts, and keep the lower. Those have 7 to 35 images between their ends, whatever number the run has set, and springs of 5 eV/Å². FIRE moves them whole for up to 250 steps, and only then do their top images climb, by BFGS. They are given up 220 minutes into the search, and in this potential the search's other two limits on time are 180 minutes longer than usual.", "Fixed settings of DFT's correction of a hop: it takes up to 10 quasi-Newton steps, which start from the potential's force constants and move no atom over 0.2 Å. They end once the next is predicted to change the energy by under 0.02 eV, or 0.06 after the last that is allowed, and that change is added. A saddle whose first forces reach 0.15 eV/Å (rms) is also tested by a step off it, if any step is left.", "The remaining notes are on the crystal's structure and ground state.", "In our tests on oxides, the gap in r²SCAN with a U missed measured ones by 0.5 eV on average, and was about as often too wide as too narrow.", "r²SCAN+U can choose the wrong magnetic order, or give one to a crystal that really has none."], "caution": "Some of these results are doubtful; see the notes after them.", "values": {"barrier_eV": 0.36, "path_crosses_the_crystal": "along a, or along a like direction in a separate row", "hops_calculated_in_DFT": [{"between": "two like interstitial sites", "atoms_move_by_Å": [2.19, 2.19], "saddle_above_the_lowest_form_eV": 0.36}], "neighbours_of_the_ion_that_moves_farthest": {"at_the_limiting_saddle": "4 O at 2.16 to 2.28 Å, 2 more O at 2.55 Å and 2 Mn at 2.85 Å", "nearest_other_atom_there": "Ca at 2.47 Å", "nearest_O_there_had_they_not_moved": "1.91 to 2.35 Å"}, "size_correction_in_the_barrier_eV": -0.15, "by_the_learned_potential_alone": {"barrier_eV": 0.33, "energies_along_the_limiting_hop_without_size_correction_eV": [0.01, 0.12, 0.37, 0.47, 0.32, 0.11, 0.02], "limiting_hop_bows_by_Å": 0.2}}, "structure": {"origin_choice": 2, "cell": {"a": 5.169, "c": 24.134}, "sites": [["Ca", "16d", 0, 0.25, 0.0507], ["Mn", "8a", 0, 0.25, 0.375], ["O", "16d", 0, 0.25, 0.2945], ["O", "16f", 0.2053, 0.4553, 0.125]], "relaxed_in": "r²SCAN+U (U = 1.7 eV on Mn)", "starting_structure": "a calculated one from the Materials Project"}, "ground_state": {"method": "r²SCAN+U", "program": "dft", "energy_above_hull_meV_per_atom": 0, "magnetic_order": "antiferromagnetic"}, "notes_on_the_results": {"notes": ["As the potential relaxes it, without DFT, the interstitial is at (0.25, 0.00, 0.00), with 6 O at 2.25 to 2.57 Å and 4 Ca at 2.71 to 2.74 Å.", "The supercell's net moment is 0.0 μB with the interstitial at rest, and 0.0 at the saddle. Each was started from one pattern of spins, and other states of the spins or orbitals, which weren't searched, could shift the barrier.", "On the potential's interstitial and saddle, r²SCAN+U found forces of 0.14 eV/Å (rms). Relaxing them in r²SCAN+U moved atoms by up to 0.07 Å. That took 1 step for the interstitial and 1 step for the saddle.", "Of 31 candidate hops, the potential has a finished band for 15. The search dropped 7 of the 31 beforehand, for lying over about 5 eV halfway or for sliding to another resting place. With no correction for the cell's size, it has the limiting hop's top at 0.47 eV. The lowest hops that this calculation left to the potential are one in which 2 atoms move together, by 2.20 and 2.20 Å, with its top at 1.04 eV; one in which 2 atoms move together, by 4.27 and 2.20 Å, at 2.13 eV; one of 2.58 Å along a, at 2.18 eV. Those with no finished band include one in which 2 atoms move, by 5.60 and 5.15 Å, whose roughly relaxed middle lies at 3.08 eV.", "By the potential alone, on structures that it relaxed and with its size corrections, joining hops into one network in the ab plane takes 0.61 eV more than its own easiest path.", "No barrier is given for all three directions, since the search in the learned potential failed to reach the saddle of a hop that may decide the barrier.", "To the potential this lattice is squeezed, with a mean pressure of 6.0 GPa, which can shift its own values. PET-OMat learned the oxides and fluorides of Mn with a Hubbard U. PET-OMat takes no spins as input, and learned mostly from parallel ones.", "In the supercell the potential has 0.47 eV for the saddle that limits its own easiest path, and on the same structures, with no atom moved, a second potential, MACE-MPA-0, has 0.50 eV."]}, "run_times": {"this_property": ["The learned potential PET-OMat, relaxations and nudged elastic bands for an interstitial's hops, then single points of the smaller cell in MACE-MPA-0 (113 atoms, at least 15 paths, minima and saddles relaxed again with 225 atoms): 2.6 h on 16 vCPUs (AMD EPYC).", "The learned potential PET-OMat, finite-difference Hessian to precondition DFT's steps, 2 runs (113 atoms): 2.6 min each on 4 vCPUs (AMD EPYC).", "r²SCAN+U single point, 4 runs (113 atoms, 1 k-point, spin-polarised, charged cell): 24 to 35 s each on 16 vCPUs (AMD EPYC), summing to 1.9 min.", "Together these used 42 vCPU-hours."]}}